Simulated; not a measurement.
{"material": "KTaO₃/PbHf₀.₇₅Sn₀.₂₅O₃ on PbHf₀.₇₅Sn₀.₂₅O₃(001)", "family": "junctions of perovskite oxides", "design": {"substrate": "PbHf0.75Sn0.25O3", "face": "001", "first": "KTaO3", "second": "PbHf0.75Sn0.25O3"}, "junction": "KTaO₃/PbHf₀.₇₅Sn₀.₂₅O₃ on PbHf₀.₇₅Sn₀.₂₅O₃(001)", "structure": "perovskite", "substrate": "PbHf₀.₇₅Sn₀.₂₅O₃", "face": "(001)", "method": {"program": "dft", "version": "0.2.0 for most permittivities and relaxations of superlattices", "settings": "PAW at 520 eV. Each layer is relaxed in r²SCAN as a strained bulk crystal. Its band edges are those of a dielectric-dependent hybrid, which is PBE0 with its share of exact exchange set once to the inverse of the layer's electronic permittivity in r²SCAN. r²SCAN adds the shifts from a finer k-mesh and from spin–orbit coupling. The potentials at the atoms of an r²SCAN superlattice line up the two layers, whose middles are held while the interfaces relax, and the barriers are the mean of its two interfaces'."}, "check_against_measurements": {"summary": "The barrier for holes was compared with five measured junctions (Schafranek et al., 2011; Treske et al., 2015; Baniecki et al., 2017; Kim et al., 2019; Hoffmann et al., 2026), which are too few for a verdict. Two of the five are photoemission values that their authors think 0.3 and 0.4 eV too small, and two more junctions were left out since laboratories disagree. Its mean error was 0.58 eV in a value, more than the measured values' mean size of 0.34 eV, and 0.43 eV in a change between two junctions, which beats predicting no change (0.73 eV) only through one of the five. Two barriers calculated as 1.1 eV were measured as 0.16 and 0.30 eV, and one calculated as −0.54 eV as 0.15 eV. HSE06, which hadn't been chosen beforehand, did better on the same five, with 0.37 eV in a value and 0.16 eV in a change. The barrier for electrons did worse than predicting no change, with a mean error of 1.2 eV on six junctions, whose values were derived from valence offsets and gaps, or from tunnelling fits that their authors call underestimates (Kim et al., 2017 and 2019; Cho et al., 2021). Alloys and the gaps are unchecked.", "properties": {"barrier for holes": {"bar": "missed, with too few cases, an error in a change of 0.43 eV, against a bar of 0.35 and 0.73 for predicting no change, and an error in a value of 0.58 eV, against a bar of 0.17", "least_change_taken_as_resolved": "0.75 eV"}}, "failed": {"barrier for electrons": "an error in a change of 0.83 eV, against a bar of 0.13 and 0.27 for predicting no change"}}, "warnings": "An alloy is one small ordered cell, the interfaces are undoped, and the atoms don't vibrate. Whether a layer could be grown, or would relax its strain, separate or take another structure, is untested. Each bulk layer keeps a centre of inversion, so a ferroelectric is calculated unpolarised. The superlattice's free planes can polarise. In five junctions with a titanate, barring their moves in the plane changed the r²SCAN line-up by up to 0.05 eV. Relaxed in the DFT code's r²SCAN, eleven alloys' lattice constants lay from 0.1% below to 0.8% above the interpolated ones, so an alloy's strains can be out by that much. Two B cations in equal amounts are in rock-salt order, whose gap may be far from a random alloy's. The layers share an AO plane at one interface and a BO₂ plane at the other, and the barriers are the mean of the two. Those planes leave no charge even where the cations' valences differ, so any electron gas is left out.", "definitions": "The barrier for electrons is the second layer's conduction edge less the first's, and that for holes is the first's valence edge less the second's. Of the four methods, the last is the result, and the only one that the check against measurements speaks of. The substrate only sets the lattice in the plane. Strain is positive under tension, against a lattice that in an alloy is interpolated linearly between calculated ones.", "barriers_from_the_first_layer_into_the_second_eV": {"r²SCAN": {"electrons": 1.061, "holes": -0.321}, "HSE06": {"electrons": 0.939, "holes": -0.544}, "dielectric-dependent hybrid": {"electrons": 0.865, "holes": -0.619}, "that hybrid with spin–orbit coupling": {"electrons": 0.645, "holes": -0.617}}, "calculated_alignment": "staggered (type II)", "layers": [{"material": "KTaO₃", "is_an_ordered_model_of_an_alloy": false, "strains_along_the_cell_vectors_in_the_plane_percent": [2.78, 2.78], "principal_strains_in_the_plane_percent": [2.78, 2.78], "strain_along_the_growth_percent": -0.92, "mean_bonds_A": {"Ta–O": 2.026}, "mean_B_O_B_angles_degrees": {"in the plane": 180.0, "across the plane": 180.0}, "electronic_permittivity_r2scan": 5.0, "share_of_exact_exchange": 0.2, "orbitals_of_the_edges_r2scan": {"valence": {"O 2p": 1.0}, "conduction": {"Ta 5d": 1.0}}, "gap_eV": {"r²SCAN": 2.425, "HSE06": 3.363, "dielectric-dependent hybrid": 3.674, "that hybrid with spin–orbit coupling": 3.541}, "structure_before_relaxing_A": {"symbols": ["O", "O", "O", "O", "O", "O", "O", "O", "O", "O", "O", "O", "Ta", "Ta", "Ta", "Ta", "K", "K", "K", "K"], "cell": [[5.8, 0.0, 0.0], [0.0, 5.8, 0.0], [0.0, 0.0, 7.849683]], "positions": [[1.305, 1.595, -0.196252], [4.205, 1.305, 0.196252], [1.595, 4.495, -0.196252], [4.495, 4.205, 0.196252], [0.289985, 0.0, 1.962421], [2.610015, 2.9, 1.962421], [1.305, 1.595, 4.121094], [4.205, 1.305, 3.728589], [1.595, 4.495, 4.121094], [4.495, 4.205, 3.728589], [-0.289985, 0.0, 5.887262], [3.189985, 2.9, 5.887262], [0.0, 0.0, 0.0], [2.9, 2.9, 0.0], [0.0, 0.0, 3.924842], [2.9, 2.9, 3.924842], [2.9, 0.0, 1.962421], [0.0, 2.9, 1.962421], [2.9, 0.0, 5.887262], [0.0, 2.9, 5.887262]]}, "structure_after_relaxing_A": {"symbols": ["O", "O", "O", "O", "O", "O", "O", "O", "O", "O", "O", "O", "Ta", "Ta", "Ta", "Ta", "K", "K", "K", "K"], "cell": [[5.8, 0.0, 0.0], [0.0, 5.8, 0.0], [0.0, 0.0, 7.906601]], "positions": [[1.450148, 1.449852, 7.906812], [4.350148, 1.450148, -0.000211], [1.449852, 4.349852, 7.906812], [4.349852, 4.350148, -0.000211], [-0.000104, 0.000107, 1.97665], [2.900104, 2.900107, 1.97665], [1.450148, 1.449852, 3.95309], [4.350148, 1.450148, 3.953511], [1.449852, 4.349852, 3.95309], [4.349852, 4.350148, 3.953511], [5.800104, -0.000107, 5.929951], [2.899896, 2.899893, 5.929951], [-0.0, -0.0, 0.0], [2.9, 2.9, 0.0], [-0.0, -0.0, 3.9533], [2.9, 2.9, 3.9533], [2.900226, 0.000299, 1.97665], [-0.000226, 2.900299, 1.97665], [2.899774, -0.000299, 5.929951], [0.000226, 2.899701, 5.929951]]}}, {"material": "PbHf₀.₇₅Sn₀.₂₅O₃", "is_an_ordered_model_of_an_alloy": true, "strains_along_the_cell_vectors_in_the_plane_percent": [0.0, 0.0], "principal_strains_in_the_plane_percent": [0.0, 0.0], "strain_along_the_growth_percent": -0.12, "mean_bonds_A": {"Hf–O": 2.085, "Sn–O": 2.071}, "mean_B_O_B_angles_degrees": {"in the plane": 160.1, "across the plane": 159.8}, "electronic_permittivity_r2scan": 5.69, "share_of_exact_exchange": 0.176, "orbitals_of_the_edges_r2scan": {"valence": {"O 2p": 0.753, "Pb 6s": 0.236}, "conduction": {"O 2s": 0.166, "O 2p": 0.078, "Hf 5s": 0.007, "Hf 6s": 0.008, "Hf 5d": 0.06, "Sn 5s": 0.007, "Pb 6p": 0.673}}, "gap_eV": {"r²SCAN": 3.165, "HSE06": 3.758, "dielectric-dependent hybrid": 3.92, "that hybrid with spin–orbit coupling": 3.569}, "structure_before_relaxing_A": {"symbols": ["O", "O", "O", "O", "O", "O", "O", "O", "O", "O", "O", "O", "Hf", "Hf", "Hf", "Sn", "Pb", "Pb", "Pb", "Pb"], "cell": [[5.8, 0.0, 0.0], [0.0, 5.8, 0.0], [0.0, 0.0, 8.202]], "positions": [[1.305, 1.595, -0.205061], [4.205, 1.305, 0.205061], [1.595, 4.495, -0.205061], [4.495, 4.205, 0.205061], [0.289984, 0.0, 2.0505], [2.610016, 2.9, 2.0505], [1.305, 1.595, 4.306061], [4.205, 1.305, 3.895939], [1.595, 4.495, 4.306061], [4.495, 4.205, 3.895939], [-0.289984, 0.0, 6.1515], [3.189984, 2.9, 6.1515], [0.0, 0.0, 0.0], [2.9, 2.9, 0.0], [0.0, 0.0, 4.101], [2.9, 2.9, 4.101], [2.9, 0.0, 2.0505], [0.0, 2.9, 2.0505], [2.9, 0.0, 6.1515], [0.0, 2.9, 6.1515]]}, "structure_after_relaxing_A": {"symbols": ["O", "O", "O", "O", "O", "O", "O", "O", "O", "O", "O", "O", "Hf", "Hf", "Hf", "Sn", "Pb", "Pb", "Pb", "Pb"], "cell": [[5.8, 0.0, 0.0], [0.0, 5.8, 0.0], [0.001091, -0.002702, 8.192356]], "positions": [[1.258376, 1.640162, 7.92592], [4.157235, 1.259152, 0.270881], [1.643856, 4.538146, 7.921475], [4.542715, 4.157135, 0.266436], [0.359691, 0.026483, 2.049755], [2.531978, 2.932247, 2.056875], [1.331842, 1.577575, 4.384221], [4.216417, 1.328864, 3.810569], [1.584674, 4.468434, 4.381787], [4.46925, 4.219722, 3.808135], [5.4414, -0.029185, 6.142601], [3.269113, 2.86505, 6.135481], [-0.0, -0.0, 0.0], [2.9, 2.9, 0.0], [0.000546, -0.001351, 4.096178], [2.900546, 2.898649, 4.096178], [2.936026, -0.05744, 2.061105], [-0.041411, 2.845045, 2.056887], [2.865065, 0.054738, 6.131251], [0.042502, 2.952253, 6.135469]]}}], "superlattice": {"thicknesses_A": {"KTaO₃": 21.7, "PbHf₀.₇₅Sn₀.₂₅O₃": 26.6}, "atoms_held": [1, 3, 6, 8, 11, 14, 17, 20, 23, 26, 29, 31, 34, 36, 39, 42, 45, 48, 51, 53, 56, 59, 63, 66, 70, 73, 76, 79, 82, 85, 89, 92, 95, 98, 102, 105, 108, 111, 115, 118], "structure_before_relaxing_A": {"symbols": ["O", "O", "O", "O", "O", "O", "O", "O", "O", "O", "O", "O", "O", "O", "O", "O", "O", "O", "O", "O", "O", "O", "O", "O", "O", "O", "O", "O", "O", "O", "O", "O", "O", "Ta", "Ta", "Ta", "Ta", "Ta", "Ta", "Ta", "Ta", "Ta", "Ta", "Ta", "K", "K", "K", "K", "K", "K", "K", "K", "K", "K", "K", "O", "O", "O", "O", "O", "O", "O", "O", "O", "O", "O", "O", "O", "O", "O", "O", "O", "O", "O", "O", "O", "O", "O", "O", "O", "O", "O", "O", "O", "O", "O", "O", "O", "O", "O", "O", "O", "O", "O", "Hf", "Hf", "Hf", "Hf", "Hf", "Hf", "Hf", "Hf", "Hf", "Hf", "Sn", "Sn", "Sn", "Pb", "Pb", "Pb", "Pb", "Pb", "Pb", "Pb", "Pb", "Pb", "Pb", "Pb", "Pb", "Pb"], "cell": [[5.8, 0.0, 0.0], [0.0, 5.8, 0.0], [0.003546, -0.008782, 48.36831]], "positions": [[1.450148, 1.449852, 0.000211], [1.450148, 1.449852, 7.906812], [1.450148, 1.449852, 15.813413], [4.350148, 1.450148, 7.90639], [4.350148, 1.450148, 15.812991], [1.449852, 4.349852, 0.000211], [1.449852, 4.349852, 7.906812], [1.449852, 4.349852, 15.813413], [4.349852, 4.350148, 7.90639], [4.349852, 4.350148, 15.812991], [5.799896, 0.000107, 1.97665], [5.799896, 0.000107, 9.883251], [5.799896, 0.000107, 17.789852], [2.900104, 2.900107, 1.97665], [2.900104, 2.900107, 9.883251], [2.900104, 2.900107, 17.789852], [1.450148, 1.449852, 3.95309], [1.450148, 1.449852, 11.859691], [1.450148, 1.449852, 19.766292], [4.350148, 1.450148, 3.953511], [4.350148, 1.450148, 11.860112], [4.350148, 1.450148, 19.766713], [1.449852, 4.349852, 3.95309], [1.449852, 4.349852, 11.859691], [1.449852, 4.349852, 19.766292], [4.349852, 4.350148, 3.953511], [4.349852, 4.350148, 11.860112], [4.349852, 4.350148, 19.766713], [5.800104, -0.000107, 5.929951], [5.800104, -0.000107, 13.836552], [2.899896, 2.899893, 5.929951], [2.899896, 2.899893, 13.836552], [2.899896, 2.899893, 21.743153], [-0.0, -0.0, 0.0], [5.8, -0.0, 7.906601], [5.8, -0.0, 15.813202], [2.9, 2.9, 7.906601], [2.9, 2.9, 15.813202], [5.8, -0.0, 3.9533], [5.8, -0.0, 11.859901], [5.8, -0.0, 19.766502], [2.9, 2.9, 3.9533], [2.9, 2.9, 11.859901], [2.9, 2.9, 19.766502], [2.900226, 0.000299, 1.97665], [2.900226, 0.000299, 9.883251], [2.900226, 0.000299, 17.789852], [5.799774, 2.900299, 1.97665], [5.799774, 2.900299, 9.883251], [5.799774, 2.900299, 17.789852], [2.899774, -0.000299, 5.929951], [2.899774, -0.000299, 13.836552], [5.800226, 2.899701, 5.929951], [5.800226, 2.899701, 13.836552], [5.800226, 2.899701, 21.743153], [1.257558, 1.642189, 23.524806], [1.258649, 1.639487, 31.717162], [1.25974, 1.636785, 39.909518], [4.157508, 1.258477, 24.062123], [4.158599, 1.255775, 32.254479], [4.15969, 1.253073, 40.446835], [4.157235, 1.259152, 0.270881], [1.643038, 4.540173, 23.520361], [1.644129, 4.537471, 31.712717], [1.64522, 4.534769, 39.905073], [4.542988, 4.15646, 24.057678], [4.544079, 4.153758, 32.250034], [4.54517, 4.151056, 40.44239], [4.542715, 4.157135, 0.266436], [0.359964, 0.025808, 25.840997], [0.361055, 0.023106, 34.033353], [0.362146, 0.020404, 42.225709], [2.532251, 2.931572, 25.848117], [2.533342, 2.92887, 34.040473], [2.534433, 2.926168, 42.232829], [1.332115, 1.5769, 28.175463], [1.333206, 1.574198, 36.367819], [1.334297, 1.571496, 44.560175], [4.21669, 1.328189, 27.601811], [4.217781, 1.325487, 35.794167], [4.218872, 1.322785, 43.986523], [1.584947, 4.467759, 28.173029], [1.586038, 4.465057, 36.365385], [1.587129, 4.462355, 44.557741], [4.469523, 4.219047, 27.599377], [4.470614, 4.216345, 35.791733], [4.471705, 4.213643, 43.984089], [5.440582, 5.772842, 21.741487], [5.441673, 5.77014, 29.933843], [5.442764, 5.767438, 38.126199], [5.443855, 5.764736, 46.318555], [3.269386, 2.864375, 29.926723], [3.270477, 2.861673, 38.119079], [3.271568, 2.858971, 46.311435], [5.800273, -0.000675, 23.791242], [5.801364, -0.003377, 31.983598], [5.802455, -0.006079, 40.175954], [2.900273, 2.899325, 23.791242], [2.901364, 2.896623, 31.983598], [2.902455, 2.893921, 40.175954], [2.9, 2.9, 0.0], [5.800819, -0.002026, 27.88742], [5.80191, -0.004728, 36.079776], [5.803001, -0.00743, 44.272132], [2.900819, 2.897974, 27.88742], [2.90191, 2.895272, 36.079776], [2.903001, 2.89257, 44.272132], [2.936299, 5.741885, 25.852347], [2.93739, 5.739183, 34.044703], [2.938481, 5.736481, 42.237059], [5.758862, 2.84437, 25.848129], [5.759953, 2.841668, 34.040485], [5.761044, 2.838966, 42.232841], [2.864247, 0.056765, 21.730137], [2.865338, 0.054063, 29.922493], [2.866429, 0.051361, 38.114849], [2.86752, 0.048659, 46.307205], [0.042775, 2.951578, 29.926711], [0.043866, 2.948876, 38.119067], [0.044957, 2.946174, 46.311423]]}, "structure_after_relaxing_A": {"symbols": ["O", "O", "O", "O", "O", "O", "O", "O", "O", "O", "O", "O", "O", "O", "O", "O", "O", "O", "O", "O", "O", "O", "O", "O", "O", "O", "O", "O", "O", "O", "O", "O", "O", "Ta", "Ta", "Ta", "Ta", "Ta", "Ta", "Ta", "Ta", "Ta", "Ta", "Ta", "K", "K", "K", "K", "K", "K", "K", "K", "K", "K", "K", "O", "O", "O", "O", "O", "O", "O", "O", "O", "O", "O", "O", "O", "O", "O", "O", "O", "O", "O", "O", "O", "O", "O", "O", "O", "O", "O", "O", "O", "O", "O", "O", "O", "O", "O", "O", "O", "O", "O", "Hf", "Hf", "Hf", "Hf", "Hf", "Hf", "Hf", "Hf", "Hf", "Hf", "Sn", "Sn", "Sn", "Pb", "Pb", "Pb", "Pb", "Pb", "Pb", "Pb", "Pb", "Pb", "Pb", "Pb", "Pb", "Pb"], "cell": [[5.8, 0.0, 0.0], [0.0, 5.8, 0.0], [0.003546, -0.008782, 48.36831]], "positions": [[1.456511, 1.335125, -0.182227], [1.450148, 1.449852, 7.906812], [1.426618, 1.418877, 15.803086], [4.350148, 1.450148, 7.90639], [4.32733, 1.476884, 15.812064], [1.378649, 4.319568, -0.178349], [1.449852, 4.349852, 7.906812], [1.425351, 4.378358, 15.807184], [4.349852, 4.350148, 7.90639], [4.327265, 4.318393, 15.816339], [5.869022, -0.029107, 1.973914], [5.799896, 0.000107, 9.883251], [5.767368, 0.006174, 17.780832], [2.842394, 2.854815, 2.028733], [2.900104, 2.900107, 9.883251], [2.833429, 2.890875, 17.772171], [1.417393, 1.428733, 3.987304], [1.450148, 1.449852, 11.859691], [1.437162, 1.414011, 19.783989], [4.38765, 1.423439, 3.947158], [4.350148, 1.450148, 11.860112], [4.321513, 1.460974, 19.733174], [1.475126, 4.33904, 3.986633], [1.449852, 4.349852, 11.859691], [1.440367, 4.377766, 19.766254], [4.323535, 4.334442, 3.946498], [4.349852, 4.350148, 11.860112], [4.334031, 4.314562, 19.701124], [5.791886, -0.023068, 5.935505], [5.800104, -0.000107, 13.836552], [2.908532, 2.871136, 5.942371], [2.899896, 2.899893, 13.836552], [2.938751, 2.964435, 21.693261], [-0.045351, 0.049651, 0.014331], [5.8, 0.0, 7.906601], [5.961533, -0.001079, 15.80641], [2.9, 2.9, 7.906601], [3.060024, 2.896955, 15.809321], [5.806024, 0.162612, 3.970294], [5.8, 0.0, 11.859901], [5.968739, -0.012118, 19.747168], [2.893737, 3.072074, 3.957066], [2.9, 2.9, 11.859901], [3.065311, 2.886166, 19.746609], [2.887033, 0.069484, 2.000398], [2.900226, 0.000299, 9.883251], [2.991452, -0.005952, 17.765223], [5.798956, 2.96319, 2.000042], [5.799774, 2.900299, 9.883251], [5.890958, 2.894424, 17.770118], [2.903348, 0.047876, 5.950955], [2.899774, -0.000299, 13.836552], [5.796647, 2.944482, 5.950629], [5.800226, 2.899701, 13.836552], [5.867336, 2.853776, 21.739463], [1.720855, 1.173738, 23.58931], [1.258649, 1.639487, 31.717162], [1.286685, 1.600304, 39.919906], [4.542074, 1.610562, 23.921582], [4.158599, 1.255775, 32.254479], [4.137538, 1.221971, 40.405514], [4.396427, 1.397316, 0.027649], [1.239593, 4.108281, 23.801943], [1.644129, 4.537471, 31.712717], [1.619924, 4.502126, 39.907095], [4.129539, 4.562307, 23.846801], [4.544079, 4.153758, 32.250034], [4.567306, 4.119153, 40.399998], [4.39492, 4.362374, 0.008979], [0.284605, 0.164562, 25.837751], [0.361055, 0.023106, 34.033353], [0.281438, -0.146465, 42.230667], [2.606276, 2.71679, 25.853375], [2.533342, 2.92887, 34.040473], [2.60632, 2.765124, 42.229736], [1.313977, 1.601384, 28.168152], [1.333206, 1.574198, 36.367819], [1.518707, 1.363302, 44.482951], [4.189804, 1.295188, 27.685672], [4.217781, 1.325487, 35.794167], [4.304939, 1.393513, 44.050312], [1.620045, 4.497546, 28.073639], [1.586038, 4.465057, 36.365385], [1.390312, 4.25756, 44.511952], [4.491757, 4.201863, 27.624049], [4.470614, 4.216345, 35.791733], [4.387424, 4.273535, 44.088622], [5.622401, 5.777323, 21.680504], [5.460593, 5.795165, 29.935946], [5.442764, 5.767438, 38.126199], [5.631304, 5.686368, 46.36096], [3.252802, 2.870527, 29.931825], [3.270477, 2.861673, 38.119079], [3.124849, 2.72637, 46.306619], [5.862527, -0.030815, 23.794112], [5.801364, -0.003377, 31.983598], [5.797091, 0.020671, 40.162602], [2.89821, 2.878362, 23.794453], [2.901364, 2.896623, 31.983598], [2.908383, 2.923657, 40.159548], [2.903384, 2.963425, -0.00629], [5.782225, -0.020348, 27.895879], [5.80191, -0.004728, 36.079776], [5.801074, 0.029967, 44.274915], [2.921138, 2.906099, 27.895452], [2.90191, 2.895272, 36.079776], [2.886695, 2.913703, 44.271977], [2.8943, 5.903761, 25.845781], [2.93739, 5.739183, 34.044703], [2.930747, 6.02339, 42.259239], [5.854071, 2.788713, 25.800529], [5.759953, 2.841668, 34.040485], [5.763417, 3.119267, 42.273183], [3.094666, -0.086916, 21.86551], [2.874476, 0.06237, 29.902952], [2.866429, 0.051361, 38.114849], [2.817611, 0.246595, 46.335233], [0.045936, 2.903015, 29.91881], [0.043866, 2.948876, 38.119067], [0.005897, 3.165345, 46.343207]]}}, "run_times": ["r²SCAN relaxation of a strained layer in the DFT code, 4 runs (20 atoms): 51 to 62 s each on 16 vCPUs (AMD EPYC, Intel Xeon).", "r²SCAN bands and permittivity of a strained layer in the DFT code, 2 runs (20 atoms): 52 to 136 s each on 16 vCPUs (AMD EPYC).", "r²SCAN, HSE06, dielectric-dependent hybrid and spin–orbit levels of a strained layer in the DFT code, 2 runs (20 atoms): 145 to 667 s each on 16 vCPUs (AMD EPYC, Intel Xeon).", "r²SCAN relaxation of the superlattice (120 atoms): 1,122 s on 16 vCPUs (AMD EPYC)."]}